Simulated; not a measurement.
{"formula": "NiRh3Ge", "space_group": "Cmcm", "property": "orbital make-up of the electronic states", "method": {"name": "r²SCAN, with Löwdin's projections of the states", "program": "our DFT code", "known_error": "In our tests on 61 crystals, our DFT code and VASP agreed within 0.05 eV on a centre and 1 point on a share nine times in ten, but another choice of orbitals often changes a share by 10 to 60% of itself, and typically moves a centre by 0.1 eV, or by 0.3 for an early metal's d and 0.7 for a metal's p."}, "notes": ["Our DFT code projects the states on free atoms' orbitals, made orthogonal by Löwdin's method, and our own script averages over energy, so counts and shares are approximate.", "A shell's centre is the mean energy of the middle 80% of its filled states, over all its element's atoms, and its marks are the means around their 10% and 90% points. Its count includes its share of the bonds, so a formally empty shell has one too.", "Energies are from the Fermi level, and states are counted down to −12 eV, or −17 for Ge 4s and Ge 4p. A shell may have gaps between its marks, so its centre is a mean and needn't be a level. Weight in a distant band can pull a mark far out, and the centre too.", "Densities of states are of both spins, and are converged to about 5%, except beside narrow peaks and in dips. Those at the Fermi level are averaged over about 0.1 eV, so beside a steep edge they take in its tail.", "The rest of the states lies in shells that aren't named, such as most elements' outer s, or in no orbital, as between the atoms. Most metals' empty p shells aren't projected on, so their neighbours' counts and shares take in part of that weight.", "The remaining notes are on the crystal's structure and ground state.", "r²SCAN can give a metal moments that are too large, or that the real one lacks, and can choose the wrong order."], "values": {"filled_shells": {"Ni 3d": {"electrons_per_atom": 8.7, "centre_eV": -2.16, "lower_mark_eV": -4.3, "upper_mark_eV": -0.7}, "Rh 4d": {"electrons_per_atom": 8.3, "centre_eV": -2.81, "lower_mark_eV": -5.2, "upper_mark_eV": -0.6}, "Ge 4s": {"electrons_per_atom": 1.4, "centre_eV": -9.94, "lower_mark_eV": -11.0, "upper_mark_eV": -4.1}, "Ge 4p": {"electrons_per_atom": 2.8, "centre_eV": -4.8, "lower_mark_eV": -6.6, "upper_mark_eV": -1.7}}, "states_at_the_fermi_level_per_eV_per_atom": 0.61, "mean_states_per_eV_per_atom_in_ranges_from_the_fermi_level": {"−1.5 to 0 eV": 1.39, "−0.3 to 0 eV": 0.88, "0 to 0.3 eV": 0.78, "0 to 1.5 eV": 0.57}, "shares_at_the_fermi_level_percent": {"Rh 4d": 72, "Ni 3d": 20, "Ge 4p": 3, "Ge 4s": 1, "the rest": 4}, "states_at_the_fermi_level_per_eV_per_atom_of_its_element": {"Ni 3d": 0.61, "Rh 4d": 0.73, "Ge 4s": 0.026, "Ge 4p": 0.1}}, "structure": {"cell": {"a": 3.959, "b": 16.847, "c": 3.939}, "sites": [["Ni", "4c", 0, 0.1509, 0.25], ["Rh", "4c", 0, 0.5578, 0.25], ["Rh", "4c", 0, 0.7492, 0.25], ["Rh", "4c", 0, 0.9438, 0.25], ["Ge", "4c", 0, 0.3477, 0.25]], "relaxed_in": "r²SCAN", "starting_structure": "a calculated one from the Alexandria database"}, "ground_state": {"method": "r²SCAN", "program": "our DFT code", "energy_above_hull_meV_per_atom": 43, "magnetic_order": "antiferromagnetic"}, "notes_on_the_results": {"notes": ["Within 1.5 eV of the Fermi level the density of states, per eV and atom and averaged over about 0.1 eV, is highest (1.76) at −1.10 eV. Within 1.5 eV of the Fermi level it is lowest (0.30) at +1.45 eV."]}, "run_times": {"this_property": ["Our DFT code, r²SCAN single point with density of states (20 atoms, 243 k-points, 1,156-point k-mesh for the density of states, spin-polarised): 5.4 min on 16 vCPUs (Intel Xeon)."]}}